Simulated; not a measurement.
{"formula": "C13H20BNO2", "space_group": "P-1", "property": "refractive index and optical absorption", "method": {"name": "r²SCAN+rVV10 by independent particles, moved to HSE06's gap, without excitons, local fields, phonons or spin–orbit coupling", "program": "dft", "known_error": "In our tests on three crystals of molecules or rare-gas atoms the refractive index was 6 to 9% too high, partly because their relaxed cells are denser than the measured ones."}, "notes": ["Local fields, which are strong in a molecule or a molecular ion, would lower the index most along its bonds, and can halve the birefringence, though they hardly changed a carbonate's.", "The onsets rest on HSE06's gap, which is too narrow in such crystals, and leave out excitons, which lower a real edge and so take back much of that error, or reverse it. In our two tests, that gap lay 0.3 and 0.4 eV above the measured edge of absorption.", "Coordinates of k are in the reciprocal axes of the conventional cell.", "The remaining notes are on the crystal's structure and ground state.", "In a crystal of molecules, the gap in r²SCAN+rVV10 was typically 35 to 45% narrower than by G₀W₀ in our tests."], "values": {"refractive_index_at_long_wavelengths": 1.67, "electronic_permittivity": 2.78, "refractive_index_at_589_nm": 1.69, "refractive_index_at_589_nm_by_polarisation": {"at 49° from a": 1.59, "at 6° from b": 1.73, "at 46° from c": 1.76}, "birefringence_at_long_wavelengths": 0.15, "birefringence_at_589_nm": 0.167, "abbe_number": 38, "onset_of_direct_absorption_at_1_per_μm_eV": 5.15, "onset_above_band_gap_eV": 0.08, "onset_of_direct_absorption_at_10_per_μm_eV": 5.24, "direct_absorption_at_589_nm_per_μm": 0, "efficiency_of_an_ideal_solar_cell_0.5_μm_thick_by_direct_absorption_percent": 0.0}, "structure": {"cell": {"a": 8.874, "b": 9.204, "c": 9.288, "alpha": 63.64, "beta": 79.23, "gamma": 60.71}, "sites": [["C", "2i", 0.0258, 0.2592, 0.1639], ["C", "2i", 0.0333, 0.9888, 0.177], ["C", "2i", 0.0904, 0.1206, 0.1108], ["C", "2i", 0.0906, 1.0031, 0.7062], ["C", "2i", 0.0975, 0.7328, 0.7191], ["C", "2i", 0.1578, 0.863, 0.6543], ["C", "2i", 0.1625, 0.5049, 0.2919], ["C", "2i", 0.2095, 0.5146, 0.4361], ["C", "2i", 0.297, 0.8497, 0.5332], ["C", "2i", 0.3102, 0.4875, 0.1762], ["C", "2i", 0.4307, 0.2341, 0.8066], ["C", "2i", 0.4432, 0.0812, 0.7721], ["C", "2i", 0.4761, 0.3173, 0.2574], ["H", "2i", 0.0719, 0.3609, 0.1144], ["H", "2i", 0.0841, 0.8801, 0.1366], ["H", "2i", 0.0413, 0.6235, 0.2297], ["H", "2i", 0.1039, 0.5279, 0.5198], ["H", "2i", 0.1372, 0.1048, 0.6556], ["H", "2i", 0.148, 0.6248, 0.6775], ["H", "2i", 0.1424, 0.3841, 0.3332], ["H", "2i", 0.1851, 0.1154, 0.0183], ["H", "2i", 0.2243, 0.6386, 0.3941], ["H", "2i", 0.261, 0.8436, 0.4307], ["H", "2i", 0.2812, 0.4806, 0.0704], ["H", "2i", 0.3216, 0.9672, 0.4904], ["H", "2i", 0.3306, 0.6087, 0.1309], ["H", "2i", 0.3044, 0.2997, 0.8553], ["H", "2i", 0.3704, 0.0114, 0.8547], ["H", "2i", 0.4208, 0.0218, 0.2199], ["H", "2i", 0.4197, 0.699, 0.8273], ["H", "2i", 0.4469, 0.5688, 0.6388], ["H", "2i", 0.4574, 0.1954, 0.3052], ["H", "2i", 0.4673, 0.8125, 0.1094], ["B", "2i", 0.3838, 0.3403, 0.5314], ["O", "2i", 0.3717, 0.1697, 0.6142], ["O", "2i", 0.4481, 0.3599, 0.6542], ["N", "2i", 0.465, 0.6828, 0.6024]], "relaxed_in": "r²SCAN+rVV10", "starting_structure": "a measured one from the Crystallography Open Database"}, "ground_state": {"method": "r²SCAN+rVV10", "program": "dft", "energy_above_hull_meV_per_atom": 149, "magnetic_order": "none"}, "notes_on_the_results": {"notes": ["Every transition is moved up by 1.04 eV, which makes the least direct gap 5.07 eV, as in HSE06. That is also its band gap.", "The transition across r²SCAN+rVV10's least direct gap, at the zone-boundary point k = (0, 0.5, 0.5), is forbidden or nearly so: its Kane energy 2|p|²/m is under 0.01 eV. The first transition at that point whose mean Kane energy is 1 eV or more lies 0.90 eV higher.", "The polarisations' onsets lie close together: their spread, from where one reaches 1 per μm to where all do, is 0.03 eV.", "Up to 12 eV, the mean ε₂, smoothed by 0.1 eV, has peaks of 0.78 at 5.3 eV and 4.4 at 6.3 eV.", "The remaining notes are on the crystal's structure and ground state.", "Its volume ends 6% smaller than in the measured structure from which it began. The calculation leaves out thermal and zero-point expansion."]}, "run_times": {"this_property": ["HSE06 single point with band energies (74 atoms, 8 k-points, bands at 7 k-points): 28 s on 16 vCPUs (Intel Xeon).", "r²SCAN+rVV10 single point with independent-particle optics (74 atoms, 36 k-points, 250 bands, k·p interpolation between the k-points): 42 s on 16 vCPUs (AMD EPYC).", "r²SCAN+rVV10 single point with independent-particle optics (74 atoms, 36 k-points, 1 k-point for the optics, 105 empty bands): 47 s on 16 vCPUs (Intel Xeon).", "Together these used 31 vCPU-minutes."]}}